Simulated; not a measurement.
{"formula": "PdSnS", "space_group": "Pca2_1", "property": "band gap under pressure", "method": {"name": "r²SCAN, from cells of slightly less and more volume with the shape and atoms relaxed, at 0 K", "program": "dft", "known_error": "In our tests of r²SCAN on nine mostly stiff crystals without moments, the gap's dE/d ln V was on average 1.0 eV from the measured one and its dE/dP 7 meV per GPa, though a soft crystal's error per GPa can be many times that."}, "notes": ["The slopes leave out spin–orbit coupling, which can change them."], "caution": "Some of these results are doubtful; see the notes after them.", "values": {"gap_slope_with_pressure_meV_per_GPa": 20.2, "gap_slope_with_log_volume_eV": -2.11, "least_direct_gap_slope_with_log_volume_eV": 0.24, "hydrostatic_bulk_modulus_GPa": 104}, "structure": {"cell": {"a": 6.181, "b": 6.186, "c": 6.15}, "sites": [["Pd", "4a", 0.0062, 0.2346, 0], ["Sn", "4a", 0.1128, 0.6354, 0.1096], ["S", "4a", 0.1228, 0.1299, 0.3764]], "relaxed_in": "r²SCAN", "starting_structure": "a calculated one from the Open Quantum Materials Database"}, "ground_state": {"method": "r²SCAN", "program": "dft", "energy_above_hull_meV_per_atom": 0, "band_gap_eV": 0.18, "band_gap_with_spin_orbit_eV": 0.16, "magnetic_order": "none"}, "notes_on_the_results": {"notes": ["With 1% less and more volume (steps of 0.01 in ln V), and the shape and atoms relaxed, the pressure changes by +1.07 and −1.01 GPa, which is a bulk modulus of 104 GPa. Each 1% of volume changes a by 0.33%, b by 0.33% and c by 0.34%.", "The r²SCAN gap changes by +22 meV when squeezed and by −20 meV when stretched, so dE/d ln V is −2.11 eV and dE/dP is 20.2 meV per GPa.", "The least direct gap changes by −1 meV when squeezed and by +4 meV when stretched, so its dE/d ln V is 0.24 eV and its dE/dP is −2.3 meV per GPa. The two sides differ, so that slope is rough.", "A slope of under 1 eV in the volume is within the method's error, so even its sign is unsure.", "The remaining notes are on the crystal's structure and ground state.", "In r²SCAN, a gap as narrow as this crystal's is often half the real one, or less."]}, "run_times": {"this_property": ["r²SCAN relaxation in a fixed cell, 6 runs (12 atoms, 144 k-points): from 13 s (1 step) to 29 s (4 steps) on 16 vCPUs (Intel Xeon), summing to 2.4 min.", "r²SCAN single point with band energies, 3 runs (12 atoms, 96 k-points, bands at 96 k-points): 16 to 21 s each on 16 vCPUs (Intel Xeon), summing to 55 s.", "Together these used 52 vCPU-minutes."]}}